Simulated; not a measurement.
{"formula": "HgBeSe2", "space_group": "I-42d", "property": "point defect", "of": {"defect": "Li on Be's site"}, "method": {"name": "HSE06 supercell at one k-point, with the atoms held where r²SCAN left them after a search in PBEsol, and corrected for its size", "program": "VASP 6.6.1, with our DFT code for the band gap and the permittivities, and pydefect 0.10.1 for the correction"}, "notes": ["Charges from +3 to −1 were calculated, in a supercell of 48 atoms whose images lie 10.6 Å apart. There, at one mean-value k-point, away from Γ, VASP relaxed 14 defect structures with PBEsol, and then, with r²SCAN, the best at each charge that the defect held. A relaxation stops, often at its first step in the second functional, once it is predicted to gain under 4 meV more in the first or 8 meV in the second, and that gain is counted. One that runs out of steps may have up to 50 meV left. The size correction (after Kumagai and Oba) uses a static permittivity of 14.3 to 17.9 by axis.", "This Li has no valence electron left to give once the defect's charge is −1, so at +1 the further holes are on the host's atoms. Only the nearest neighbours are listed, so longer bonds may be left out.", "The remaining notes are on the crystal's structure and ground state.", "The gap in r²SCAN is typically 20 to 30% too narrow, by our tests."], "values": {"host_band_gap_eV": 1.86, "stable_charges": [1, -1], "further_charges_may_be_stable": true, "transition_levels": [{"charges": "+1/-1", "above_valence_band_eV": 0.16, "below_conduction_band_eV": 1.7}]}, "structure": {"cell": {"a": 5.743, "c": 10.849}, "sites": [["Hg", "4a", 0, 0, 0], ["Be", "4b", 0, 0, 0.5], ["Se", "8d", 0.3128, 0.25, 0.125]], "relaxed_in": "r²SCAN", "starting_structure": "a calculated one from the Alexandria database"}, "ground_state": {"method": "r²SCAN", "program": "our DFT code", "energy_above_hull_meV_per_atom": 30, "magnetic_order": "none"}, "notes_on_the_results": {"notes": ["VASP then ran HSE06 on five of the defect's structures and on the perfect cell, with the atoms held. Those are the states that were stable in r²SCAN or might become so, and the hybrid hasn't tested any other charge. The valence-band top is the perfect cell's highest level, moved by r²SCAN's step from its k-point to the true top, and the gap of 1.9 eV is HSE06's by our DFT code. These values leave out spin–orbit coupling, which narrows the ground state's gap by 0.08 eV.", "As the Fermi level rises through the gap, the defect's charge goes from +1 to −1. (+1/−1) lies 0.16 eV above the valence-band top and 1.70 eV below the conduction-band bottom. It takes more than one electron at once, but there the charge 0 lies 0.02 eV higher, so near that a negative U isn't shown.", "Counting from the valence-band top, the study from r²SCAN's energies, in the same gap, has (+1/−1) at 0.08 eV.", "At a charge of −1, it has 4 Se at 2.41 Å, where Be had 4 Se at 2.25 Å. At a charge of +1, it has 4 Se at 2.31 to 2.43 Å, where Be had 4 Se at 2.25 Å, and lies 0.4 Å off the site, and two Se have formed a bond of 2.46 Å."], "on_the_method": {"known_error": "Only two deep acceptors' levels were checked, which were 0.06 and 0.13 eV deeper than measured."}}, "run_times": {"this_property": ["Our DFT code, r²SCAN single point (8 atoms, 75 k-points): 6 s on 4 vCPUs (AMD EPYC).", "Our DFT code, HSE06 single point with band energies (8 atoms, 75 k-points, bands at 1 k-point): 32 s on 16 vCPUs (AMD EPYC).", "Our DFT code, r²SCAN single point with band energies (8 atoms, 5×5×5 k-mesh, bands at 4 k-points): 8 s on 4 vCPUs (AMD EPYC).", "Our DFT code, r²SCAN DFPT Γ-point phonons, permittivity and Born charges with their ground state (8 atoms, 147 k-points, further k-points of its own for the field's response): 46 s on 16 vCPUs (AMD EPYC).", "pydefect, finite-size charge corrections, 21 runs: 2 to 6 s each on 4 vCPUs (Intel Xeon), summing to 63 s.", "Its runs, timed or not, include those on the perfect crystal, and the semilocal search for the defect's structures."]}}